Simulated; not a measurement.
{"formula": "La2IrPdSi4", "space_group": "Amm2", "property": "orbital make-up of the electronic states", "method": {"name": "r²SCAN, with Löwdin's projections of the states", "program": "our DFT code", "known_error": "In our tests on 61 crystals, our DFT code and VASP agreed within 0.05 eV on a centre and 1 point on a share nine times in ten, but another choice of orbitals often changes a share by 10 to 60% of itself, and typically moves a centre by 0.1 eV, or by 0.3 for an early metal's d and 0.7 for a metal's p."}, "notes": ["Our DFT code projects the states on free atoms' orbitals, made orthogonal by Löwdin's method, and our own script averages over energy, so counts and shares are approximate.", "A shell's centre is the mean energy of the middle 80% of its filled states, over all its element's atoms, and its marks are the means around their 10% and 90% points. Its count includes its share of the bonds, so a formally empty shell has one too.", "Energies are from the Fermi level, and states are counted down to −12 eV, or −17 for La 5d and Si 3p. A shell may have gaps between its marks, so its centre is a mean and needn't be a level. Weight in a distant band can pull a mark far out, and the centre too.", "Densities of states are of both spins, and are converged to about 5%, except beside narrow peaks and in dips. Those at the Fermi level are averaged over about 0.1 eV, so beside a steep edge they take in its tail.", "The rest of the states lies in shells that aren't named, such as most elements' outer s, or in no orbital, as between the atoms. Most metals' empty p shells aren't projected on, so their neighbours' counts and shares take in part of that weight.", "The d shell of La is wide enough to take in part of the neighbours' states, so its weight in the filled states and at the Fermi level can be too high.", "The f shell of La is empty in the free atom, so its count is mixed in from other states, and its weight in the filled states and at the Fermi level depends much on the projection.", "These states are calculated without spin–orbit coupling, which would split Ir 5d."], "values": {"filled_shells": {"La 5d": {"electrons_per_atom": 2.3, "centre_eV": -2.59, "lower_mark_eV": -8.0, "upper_mark_eV": -0.4}, "La 4f": {"electrons_per_atom": 0.2, "centre_eV": -1.92, "lower_mark_eV": -5.8, "upper_mark_eV": -0.2}, "Ir 5d": {"electrons_per_atom": 8.1, "centre_eV": -3.31, "lower_mark_eV": -5.7, "upper_mark_eV": -1.1}, "Pd 4d": {"electrons_per_atom": 9.2, "centre_eV": -4.16, "lower_mark_eV": -5.8, "upper_mark_eV": -2.5}, "Si 3p": {"electrons_per_atom": 2.8, "centre_eV": -3.34, "lower_mark_eV": -7.4, "upper_mark_eV": -0.7}}, "states_at_the_fermi_level_per_eV_per_atom": 0.43, "mean_states_per_eV_per_atom_in_ranges_from_the_fermi_level": {"−1.5 to 0 eV": 0.57, "−0.3 to 0 eV": 0.45, "0 to 0.3 eV": 0.41, "0 to 1.5 eV": 0.33}, "shares_at_the_fermi_level_percent": {"Si 3p": 34, "La 5d": 32, "Ir 5d": 11, "Pd 4d": 6, "La 4f": 5, "the rest": 13}, "states_at_the_fermi_level_per_eV_per_atom_of_its_element": {"La 5d": 0.54, "La 4f": 0.085, "Ir 5d": 0.37, "Pd 4d": 0.19, "Si 3p": 0.29}}, "structure": {"cell": {"a": 4.245, "b": 4.349, "c": 16.968}, "sites": [["La", "2a", 0, 0, 0], ["La", "2b", 0.5, 0, 0.2122], ["Ir", "2a", 0, 0, 0.7879], ["Pd", "2b", 0.5, 0, 0.4276], ["Si", "2a", 0, 0, 0.3542], ["Si", "2a", 0, 0, 0.6476], ["Si", "2b", 0.5, 0, 0.5714], ["Si", "2b", 0.5, 0, 0.8552]], "relaxed_in": "r²SCAN", "starting_structure": "a calculated one from the Open Quantum Materials Database"}, "ground_state": {"method": "r²SCAN", "program": "our DFT code", "energy_above_hull_meV_per_atom": 17, "magnetic_order": "none"}, "notes_on_the_results": {"notes": ["Within 1.5 eV of the Fermi level the density of states, per eV and atom and averaged over about 0.1 eV, is highest (0.69) at −0.85 eV. Within 1.5 eV of the Fermi level it is lowest (0.26) at +0.65 eV."]}, "run_times": {"this_property": ["Our DFT code, r²SCAN single point with density of states (8 atoms, 9×9×9 k-mesh, 16×16×16 k-mesh for the density of states): 63 s on 16 vCPUs (AMD EPYC)."]}}